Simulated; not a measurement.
{"formula": "KAl3(SO4)2(OH)6", "space_group": "R-3m", "property": "sound speeds, the Debye temperature, and rough estimates of the thermal conductivity", "method": {"name": "Christoffel's equation for sound, starting from the crystal as relaxed in r²SCAN", "program": "dft", "run_in": "r²SCAN", "by_quantity": ["Debye temperature, longitudinal speed of sound, transverse speed of sound: r²SCAN, from the elastic constants"], "in_general": "The elastic constants, from strained cells in the ground state's own method, give the speeds and the Debye temperature. Cahill's model gives the conductivity of a glass, and Slack's formula a rough one for the crystal, with no scattering calculated and the anharmonicity guessed from Poisson's ratio. In our test on 51 measured crystals, with r²SCAN's elastic constants, Slack's was typically off by a factor of 2.6, either way. The ground state's own program gives the stresses. Our own scripts fit the elastic constants to them, and apply the published formulas."}, "structure": {"cell": {"a": 6.993, "c": 17.244}, "sites": [["K", "3a", 0, 0, 0], ["Al", "9d", 0.5, 0, 0.5], ["H", "18h", 0.1372, 0.8628, 0.5537], ["S", "6c", 0, 0, 0.3035], ["O", "6c", 0, 0, 0.388], ["O", "18h", 0.1153, 0.8847, 0.726], ["O", "18h", 0.1261, 0.8739, 0.1403]], "relaxed_in": "r²SCAN", "starting_structure": "a measured one from the Crystallography Open Database"}, "values": {"longitudinal_sound_speed_of_a_polycrystal_in_km/s": 6.88, "shear_sound_speed_of_a_polycrystal_in_km/s": 4.3, "Debye_mean_of_the_sound_speeds_in_km/s": 4.63, "highest_sound_speed_in_any_direction_in_km/s": 8.24, "lowest_sound_speed_in_any_direction_in_km/s": 3.77, "acoustic_impedance_of_a_polycrystal_in_MRayl": 19.4, "Debye_temperature_from_the_elastic_constants_in_K": 654, "least_lattice_thermal_conductivity_at_300_K_by_Cahill's_model_in_W/(m_K)": 1.5, "lattice_thermal_conductivity_at_300_K_by_Slack's_formula_in_W/(m_K)": 8.1}, "notes_on_the_results": {"notes": ["Sound, from the elastic constants by the DFT code's r²SCAN: in a polycrystal 6.88 km/s lengthwise and 4.30 in shear, from a bulk modulus of 64.1 GPa, a shear modulus of 52.2 GPa and a density of 2.83 g/cm³. Its acoustic impedance is 19.4 MRayl.", "The three waves' speeds in km/s are 8.23, 5.04 and 3.92 along a; 4.97, 3.95 and 3.95 along c. Over all directions they range from 3.77 to 8.24.", "Debye temperature: 654 K, from a mean speed of 4.63 km/s, which is over the single crystal's directions and weights the slowest waves most.", "Cahill's model gives 1.50 W/(m K) at 300 K for the conductivity that its lattice would have as a glass, which is roughly the least that it could have.", "Slack's formula gives 8.1 W/(m K) at 300 K, for 26 atoms in the primitive cell and a Grüneisen parameter of 1.21, which is only guessed from Poisson's ratio, 0.18. No scattering of phonons was calculated."]}, "run_times": {"this_calculation": ["r²SCAN relaxation in a fixed cell for the elastic constants, 5 runs (26 atoms, 108 k-points): from 9 s (2 steps) to 41 s (6 steps) on 16 vCPUs, summing to 98 s."]}}